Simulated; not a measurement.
{"formula": "Ca2MgWO6", "space_group": "C2/m", "property": "orbital make-up of the electronic states", "method": {"name": "r²SCAN, with Löwdin's projections of the states", "program": "our DFT code", "known_error": "In our tests on 61 crystals, our DFT code and VASP agreed within 0.05 eV on a centre and 1 point on a share nine times in ten, but another choice of orbitals often changes a share by 10 to 60% of itself, and typically moves a centre by 0.1 eV, or by 0.3 for an early metal's d and 0.7 for a metal's p."}, "notes": ["Our DFT code projects the states on free atoms' orbitals, made orthogonal by Löwdin's method, and our own script averages over energy, so counts and shares are approximate.", "A shell's centre is the mean energy of the middle 80% of its filled states, over all its element's atoms, and its marks are the means around their 10% and 90% points. Its count includes its share of the bonds, so a formally empty shell has one too.", "What a shell has below the lowest energy that is counted, as in the 2s bands of N, O and F, is left out, so its count can be short.", "Energies are from the valence-band top, and states are counted down to −12 eV. A shell may have gaps between its marks, so its centre is a mean and needn't be a level. Weight in a distant band can pull a mark far out, and the centre too.", "The shares of the highest filled and the lowest empty state are means over any states that are degenerate with them. Those within 0.3 eV can differ, since a flatter band nearby can outweigh that state.", "The rest of the states lies in shells that aren't named, such as most elements' outer s, or in no orbital, as between the atoms. Most metals' empty p shells aren't projected on, so their neighbours' counts and shares take in part of that weight.", "The empty d shell of Ca is projected on for the shares, and not for the counts.", "The d shell of Ca is wide enough to take in part of the neighbours' states, so its weight in the filled states can be too high.", "These states are calculated without spin–orbit coupling, which would split W 5d.", "The remaining notes are on the crystal's structure and ground state.", "In a wide-gap oxide of Ti, V, Nb, Ta, Mo or W, the gap in r²SCAN is typically 0 to 15% below the measured edge of absorption, by our tests."], "values": {"filled_shells": {"W 5d": {"electrons_per_atom": 3.1, "centre_eV": -4.16, "lower_mark_eV": -4.8, "upper_mark_eV": -3.1}, "O 2p": {"electrons_per_atom": 5.1, "centre_eV": -2.02, "lower_mark_eV": -4.4, "upper_mark_eV": -0.4}}, "shares_within_0.3_eV_of_the_valence_band_top_percent": {"O 2p": 96, "Ca 3d": 2, "the rest": 1}, "shares_within_0.3_eV_of_the_conduction_band_bottom_percent": {"W 5d": 63, "O 2p": 24, "Ca 3d": 6, "the rest": 6}, "shares_of_the_highest_filled_state_percent": {"O 2p": 96, "Ca 3d": 3, "the rest": 1}, "shares_of_the_lowest_empty_state_percent": {"W 5d": 68, "O 2p": 18, "Ca 3d": 7, "the rest": 7}}, "structure": {"cell": {"a": 9.448, "b": 5.486, "c": 5.484, "beta": 125.19}, "sites": [["Ca", "4i", 0.2497, 0, 0.733], ["Mg", "2a", 0, 0, 0], ["W", "2d", 0, 0.5, 0.5], ["O", "4i", 0.2617, 0, 0.1664], ["O", "8j", 0.052, 0.2562, 0.312]], "relaxed_in": "r²SCAN", "starting_structure": "a calculated one from the Alexandria database"}, "ground_state": {"method": "r²SCAN", "program": "our DFT code", "energy_above_hull_meV_per_atom": 19, "magnetic_order": "none"}, "notes_on_the_results": {"notes": ["The remaining notes are on the crystal's structure and ground state.", "The crystal lies 19 meV per atom above another structure of this formula, a measured one (COD 2013468) in space group P2_1/c."]}, "run_times": {"this_property": ["Our DFT code, r²SCAN single point with density of states, 2 runs (10 atoms, 7×7×7 k-mesh, 14×14×14 k-mesh for the density of states): 24 to 26 s each on 16 vCPUs (AMD EPYC).", "Of these, the runs added for the analysis of the shells (methods run: r²SCAN) used 6.4 vCPU-minutes.", "Of these, the runs added for the analysis of the band edges (methods run: r²SCAN) used 6.9 vCPU-minutes.", "A calculation may also rest on runs that weren't added for it."]}}